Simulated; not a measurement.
{"material": "amorphous Hf₆₅Mg₂₇Sr₈ oxynitride with 6% N", "nominal_atomic_percent": {"Hf": 24.98, "Mg": 10.38, "N": 3.69, "O": 57.87, "Sr": 3.07}, "how_its_cells_were_made": "The learned potential PET-MAD-S 1.6 cooled 6 melts of about 102 atoms (starting temperature 4400 K) at 96 to 98 K/ps, with its pressure corrected to DFT's, to 45% of their starting temperature, and then to 300 K in a few ps. VASP, in r²SCAN+rVV10 without spin, then relaxed each glass's atoms and volume at 0 K. Springs kept the hot anions from pairing. So fast a quench leaves more disorder than a real glass has, and the composition may really crystallise or unmix.", "cell": "Number 5 of 6. One cell's values scatter about the glass's.", "atoms_in_the_cell": {"Hf": 26, "Mg": 11, "N": 4, "O": 60, "Sr": 3}, "structure": {"method": "A learned potential's quench, last relaxed in r²SCAN+rVV10 by our DFT code.", "cubic_cell_side_angstrom": 11.036, "positions_angstrom": {"Hf": [[6.73, 9.34, 2.32], [10.65, 0.38, 7.77], [9.5, 7.71, 0.84], [0.88, 8.82, 5.0], [6.87, 4.22, 4.56], [7.06, 5.04, 9.82], [8.96, 10.0, 5.38], [9.9, 0.25, 2.02], [4.91, 10.18, 10.19], [9.99, 4.2, 2.11], [0.34, 6.05, 6.87], [10.69, 2.21, 10.84], [1.28, 6.67, 1.62], [8.96, 6.81, 4.06], [2.86, 1.31, 9.08], [4.17, 4.67, 2.17], [4.67, 3.33, 7.31], [8.48, 2.74, 7.79], [1.65, 3.84, 3.81], [6.15, 8.4, 5.35], [4.35, 7.25, 0.24], [3.2, 9.18, 2.95], [6.44, 0.71, 4.83], [7.02, 2.11, 1.79], [8.29, 8.3, 8.37], [8.05, 10.81, 10.26]], "Mg": [[4.98, 6.74, 8.21], [6.3, 0.17, 7.59], [3.71, 5.75, 5.7], [1.23, 2.84, 6.37], [8.31, 5.74, 6.98], [3.54, 1.37, 3.56], [2.44, 1.38, 1.08], [9.47, 2.11, 4.79], [10.29, 5.56, 9.72], [6.04, 2.26, 9.86], [7.13, 5.76, 1.78]], "N": [[9.05, 2.3, 1.51], [0.19, 7.11, 11.01], [7.33, 9.94, 4.14], [7.96, 8.46, 6.38]], "O": [[2.73, 8.24, 1.12], [2.58, 9.8, 4.8], [10.05, 2.04, 8.94], [3.23, 5.32, 3.73], [10.01, 8.51, 4.34], [5.18, 5.86, 10.04], [5.49, 0.98, 3.09], [4.26, 2.77, 9.41], [6.46, 3.62, 8.35], [7.87, 10.85, 1.47], [8.24, 6.0, 0.14], [4.66, 7.46, 6.34], [6.14, 0.66, 11.01], [1.38, 10.98, 8.5], [8.13, 3.83, 6.08], [2.76, 2.47, 7.42], [1.43, 4.75, 5.66], [7.57, 2.28, 3.94], [6.73, 3.5, 0.19], [10.45, 2.06, 6.54], [5.97, 3.86, 2.66], [10.25, 6.45, 2.45], [9.82, 5.92, 5.61], [7.03, 6.61, 8.34], [3.18, 0.06, 10.74], [0.55, 1.16, 1.41], [8.78, 4.51, 8.71], [5.08, 8.68, 3.48], [9.8, 6.96, 8.11], [2.21, 2.2, 4.7], [10.38, 9.36, 1.59], [5.13, 4.3, 5.5], [9.84, 0.34, 3.96], [1.47, 7.64, 6.46], [1.57, 7.88, 3.33], [4.12, 8.34, 9.46], [5.5, 10.18, 6.05], [7.49, 1.29, 8.86], [5.61, 1.77, 6.35], [6.65, 9.76, 9.01], [3.01, 5.7, 0.75], [0.64, 4.96, 8.41], [7.85, 7.69, 2.35], [5.39, 8.99, 0.76], [3.15, 2.91, 2.24], [9.93, 0.24, 10.75], [7.07, 6.32, 4.84], [10.45, 4.15, 0.1], [1.0, 4.7, 2.08], [10.94, 10.19, 6.18], [8.13, 0.69, 6.22], [3.85, 5.18, 7.63], [5.33, 6.33, 1.73], [8.34, 4.95, 3.1], [4.45, 0.15, 8.46], [9.28, 10.16, 8.43], [1.66, 2.33, 10.38], [2.95, 10.98, 2.38], [8.46, 8.78, 10.51], [10.69, 3.36, 3.8]], "Sr": [[1.04, 9.65, 10.78], [3.36, 9.44, 7.1], [2.57, 4.57, 9.68]]}}, "density": {"method": "The volume that VASP's r²SCAN+rVV10 gave after the learned potential's quench.", "known_error": "It was 4% from the measured density (root mean square) in 45 oxide glasses and dense films.", "g_per_cm3": 7.64}, "thermal_conductivity": {"method": "Calculated by the harmonic theory of Allen and Feldman, in r²SCAN+rVV10 without spin, by our plane-wave PAW DFT code. That relaxed the cell's atoms again at its volume, to 0.003 eV/Å, and found its force constants by perturbation theory, at 500 eV and Γ. They were interpolated to 4×4×4 wavevectors, with the long-ranged forces of the Born charges. A mode's diffusivity sums its couplings to the others by the heat flux, and we gave that sum's delta function a Gaussian's standard deviation of 1.1 meV, which is four spacings of the lower half of the modes. The modes have Bose–Einstein statistics, and the structure is frozen at every temperature. Anharmonicity, the long free paths of sound waves, any electrons' heat and a film's interfaces are left out.", "known_error": "It usually reads low, and it failed its check on films. For about 55 bulk oxide glasses at room temperature, it gave a median 0.8 of the measured value, and 0.65 to 1.1 for eight in ten. About a quarter of those were measured as diffusivities, which we multiplied by our own heat capacities. For 19 oxide and nitride films the median was 0.8 too, but that range was 0.5 to 1.6, and it predicted the changes between one laboratory's films no better than assuming none. In–Zn and In–Ga–Zn oxides read 0.45 to 0.75, and no oxide of Hf or Zr could be checked. Other temperatures are nearly unchecked, and the cold values can be much lower still, as Si₃N₄'s was at 100 K.", "at_300_k_w_per_m_k": 0.765, "along_x_y_and_z_at_300_k_w_per_m_k": [0.722, 0.775, 0.798], "by_temperature_w_per_m_k": {"100 K": 0.385, "150 K": 0.529, "200 K": 0.635, "250 K": 0.711, "300 K": 0.765, "400 K": 0.831, "500 K": 0.868, "600 K": 0.89}}, "dielectric_response": {"method": "Perturbation theory in r²SCAN+rVV10 by our DFT code, on a shifted 2×2×2 mesh, with the ions' part from the harmonic modes at Γ. One soft mode can dominate that part in a cell.", "known_error": "These weren't themselves checked against measurements. In 356 oxide cells both constants were a median 2% above those of a method in VASP, whose static constant erred by about 25% against measured oxides. That one was 1.6 to 1.8 times too high for five of nine films with much La or Zr, and only 0.4 to 0.6 of the four highest measured constants, those of Nb₂O₅, SrTa₂O₆, LaLuO₃ and a bismuth borate.", "electronic_dielectric_constant": 3.99, "static_dielectric_constant": 16.9, "mean_born_charges_e": {"Hf": 4.71, "Mg": 2.12, "N": -2.96, "O": -2.36, "Sr": 2.6}}, "run_times": ["r²SCAN+rVV10 relaxation, perturbation theory with a field and Allen–Feldman sums in our DFT code (104 atoms): 975 s on 16 vCPUs (AMD EPYC)."]}